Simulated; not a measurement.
{"formula": "Mg3IrAg", "space_group": "Cmcm", "property": "orbital make-up of the electronic states", "method": {"name": "r²SCAN, with Löwdin's projections of the states", "program": "our DFT code", "known_error": "In our tests on 61 crystals, our DFT code and VASP agreed within 0.05 eV on a centre and 1 point on a share nine times in ten, but another choice of orbitals often changes a share by 10 to 60% of itself, and typically moves a centre by 0.1 eV, or by 0.3 for an early metal's d and 0.7 for a metal's p."}, "notes": ["Our DFT code projects the states on free atoms' orbitals, made orthogonal by Löwdin's method, and our own script averages over energy, so counts and shares are approximate.", "A shell's centre is the mean energy of the middle 80% of its filled states, over all its element's atoms, and its marks are the means around their 10% and 90% points. Its count includes its share of the bonds, so a formally empty shell has one too.", "Energies are from the Fermi level, and states are counted down to −12 eV. A shell may have gaps between its marks, so its centre is a mean and needn't be a level. Weight in a distant band can pull a mark far out, and the centre too.", "Densities of states are of both spins, and are converged to about 5%, except beside narrow peaks and in dips. Those at the Fermi level are averaged over about 0.1 eV, so beside a steep edge they take in its tail.", "These states are calculated without spin–orbit coupling, which would split Ir 5d."], "caution": "Some of these results are doubtful; see the notes after them.", "structure": {"cell": {"a": 4.607, "b": 16.117, "c": 4.604}, "sites": [["Mg", "4c", 0, 0.0598, 0.25], ["Mg", "4c", 0, 0.2486, 0.25], ["Mg", "4c", 0, 0.4341, 0.25], ["Ir", "4c", 0, 0.8511, 0.25], ["Ag", "4c", 0, 0.6568, 0.25]], "relaxed_in": "r²SCAN", "starting_structure": "a calculated one from the Alexandria database"}, "values": {"filled_shells": {"Ir 5d": {"electrons_per_atom": 8.8, "centre_eV": -2.15, "lower_mark_eV": -3.5, "upper_mark_eV": -1.1}, "Ag 4d": {"electrons_per_atom": 9.9, "centre_eV": -5.55, "lower_mark_eV": -6.0, "upper_mark_eV": -4.6}}, "states_at_the_fermi_level_per_eV_per_atom": 0.34, "mean_states_per_eV_per_atom_in_ranges_from_the_fermi_level": {"−1.5 to 0 eV": 0.39, "−0.3 to 0 eV": 0.36, "0 to 0.3 eV": 0.35, "0 to 1.5 eV": 0.31}, "shares_at_the_fermi_level_percent": {"Ir 5d": 30, "Ag 4d": 2, "the rest": 68}, "states_at_the_fermi_level_per_eV_per_atom_of_its_element": {"Ir 5d": 0.51, "Ag 4d": 0.041}}, "ground_state": {"method": "r²SCAN", "program": "our DFT code", "energy_above_hull_meV_per_atom": 47, "magnetic_order": "none"}, "notes_on_the_results": {"notes": ["Within 1.5 eV of the Fermi level the density of states, per eV and atom and averaged over about 0.1 eV, is highest (0.72) at the lower end of that range. Within 1.5 eV of the Fermi level it is lowest (0.28) at the upper end of that range.", "The rest of the states lies in shells that aren't named, such as most elements' outer s, or in no orbital, as between the atoms. At the Fermi level it is so large that the named shells are a poor description. Most metals' empty p shells aren't projected on, so their neighbours' counts and shares take in part of that weight."]}, "run_times": {"this_property": ["Our DFT code, r²SCAN single point with density of states (10 atoms, 8×8×8 k-mesh, 3,150-point k-mesh for the density of states): 32 s on 16 vCPUs (AMD EPYC)."]}}